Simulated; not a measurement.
{"formula": "NdTaO4", "space_group": "C2/c", "property": "infrared spectrum", "method": {"name": "r²SCAN, from the harmonic vibrations at Γ and the Born charges", "program": "our DFT code", "known_error": "In our tests of r²SCAN on 200 measured infrared and Raman lines of 41 crystals, half of the frequencies were within 1.6% and nine in ten within 7%, soft ones worst, but no intensity was compared with a measurement; none of those tests used our PAW files with 4f in the core."}, "notes": ["By symmetry, the optical modes are 8Ag + 10Bg, seen in Raman spectra alone; and 7Au + 8Bu, seen in infrared spectra alone.", "Only a few kinds of bond are examined in naming a mode's motion, so it may also stretch others.", "The lines are at their harmonic, transverse frequencies. Stability away from Γ wasn't calculated. Intensities are areas, averaged over directions and for a mole of the formula as it's written. A relative one has the largest as 100, and is null where symmetry forbids the line. Brackets give the direction of the field that is absorbed. Only the main shares of the kinetic energy are given.", "The values leave out spin–orbit coupling.", "The remaining notes are on the crystal's structure and ground state.", "Nd is calculated as trivalent, with its 4f electrons held in the core, so their moment and levels are left out. Its PAW file is pslibrary's, regenerated with an added f projector that was set by agreement with VASP.", "The gap in r²SCAN is usually too narrow, but the 4f levels that are left out, above all Pr's and Tb's, can really lie inside a wide gap, and make the real one narrower still.", "The ground state's values with spin–orbit coupling are our DFT code's without it, plus the changes that VASP finds in r²SCAN, since our DFT code can't add it with our PAW files that hold 4f electrons in the core."], "caution": "Some of these results are doubtful; see the notes after them.", "values": {"infrared_active_lines": 15, "strongest_line_cm-1": 555, "its_intensity_km_per_mol": 1366, "total_intensity_km_per_mol": 5991, "highest_polar_longitudinal_frequency_cm-1": 831, "lines": [{"frequency_cm-1": 104, "symmetry": "Ag", "relative_intensity": null, "raman_active": true, "kinetic_energy": "Ta 66%, Nd 21%", "motion": "shifts TaO₄ groups"}, {"frequency_cm-1": 105, "symmetry": "Bg", "relative_intensity": null, "raman_active": true, "kinetic_energy": "Ta 54%, Nd 42%"}, {"frequency_cm-1": 130, "symmetry": "Bg", "relative_intensity": null, "raman_active": true, "kinetic_energy": "Nd 80%, Ta 18%"}, {"frequency_cm-1": 133, "symmetry": "Bu (⊥ b)", "relative_intensity": 47, "raman_active": false, "kinetic_energy": "O 83%", "motion": "bends TaO₄ groups"}, {"frequency_cm-1": 145, "symmetry": "Au (∥ b)", "relative_intensity": 2, "raman_active": false, "kinetic_energy": "Nd 58%, Ta 39%"}, {"frequency_cm-1": 166, "symmetry": "Bu (⊥ b)", "relative_intensity": 7, "raman_active": false, "kinetic_energy": "Nd 61%, Ta 33%"}, {"frequency_cm-1": 170, "symmetry": "Bg", "relative_intensity": null, "raman_active": true, "kinetic_energy": "Nd 52%, Ta 37%"}, {"frequency_cm-1": 172, "symmetry": "Bu (⊥ b)", "relative_intensity": 17, "raman_active": false, "kinetic_energy": "O 62%, Nd 31%"}, {"frequency_cm-1": 182, "symmetry": "Bg", "relative_intensity": null, "raman_active": true, "kinetic_energy": "Ta 62%, Nd 20%, O 17%", "motion": "shifts TaO₄ groups"}, {"frequency_cm-1": 186, "symmetry": "Ag", "relative_intensity": null, "raman_active": true, "kinetic_energy": "Nd 77%"}, {"frequency_cm-1": 201, "symmetry": "Bu (⊥ b)", "relative_intensity": 3, "raman_active": false, "kinetic_energy": "O 48%, Nd 28%, Ta 25%"}, {"frequency_cm-1": 231, "symmetry": "Ag", "relative_intensity": null, "raman_active": true, "kinetic_energy": "O 98%", "motion": "turns TaO₄ groups"}, {"frequency_cm-1": 255, "symmetry": "Au (∥ b)", "relative_intensity": 36, "raman_active": false, "kinetic_energy": "O 92%", "motion": "bends TaO₄ groups"}, {"frequency_cm-1": 271, "symmetry": "Au (∥ b)", "relative_intensity": 0, "raman_active": false, "kinetic_energy": "O 99%", "motion": "turns TaO₄ groups"}, {"frequency_cm-1": 305, "symmetry": "Bg", "relative_intensity": null, "raman_active": true, "kinetic_energy": "O 93%", "motion": "turns TaO₄ groups"}, {"frequency_cm-1": 325, "symmetry": "Ag", "relative_intensity": null, "raman_active": true, "kinetic_energy": "O 92%", "motion": "bends TaO₄ groups"}, {"frequency_cm-1": 339, "symmetry": "Bu (⊥ b)", "relative_intensity": 25, "raman_active": false, "kinetic_energy": "O 95%", "motion": "turns TaO₄ groups"}, {"frequency_cm-1": 343, "symmetry": "Ag", "relative_intensity": null, "raman_active": true, "kinetic_energy": "O 99%", "motion": "bends TaO₄ groups"}, {"frequency_cm-1": 348, "symmetry": "Bg", "relative_intensity": null, "raman_active": true, "kinetic_energy": "O 86%", "motion": "turns TaO₄ groups"}, {"frequency_cm-1": 380, "symmetry": "Bu (⊥ b)", "relative_intensity": 21, "raman_active": false, "kinetic_energy": "O 96%", "motion": "turns TaO₄ groups"}, {"frequency_cm-1": 410, "symmetry": "Bg", "relative_intensity": null, "raman_active": true, "kinetic_energy": "O 99%", "motion": "bends TaO₄ groups"}, {"frequency_cm-1": 429, "symmetry": "Bg", "relative_intensity": null, "raman_active": true, "kinetic_energy": "O 99%", "motion": "bends TaO₄ groups"}, {"frequency_cm-1": 430, "symmetry": "Au (∥ b)", "relative_intensity": 31, "raman_active": false, "kinetic_energy": "O 94%", "motion": "bends TaO₄ groups"}, {"frequency_cm-1": 464, "symmetry": "Ag", "relative_intensity": null, "raman_active": true, "kinetic_energy": "O 99%", "motion": "bends TaO₄ groups"}, {"frequency_cm-1": 527, "symmetry": "Au (∥ b)", "relative_intensity": 2, "raman_active": false, "kinetic_energy": "O 99%", "motion": "bends TaO₄ groups"}, {"frequency_cm-1": 555, "symmetry": "Bu (⊥ b)", "relative_intensity": 100, "raman_active": false, "kinetic_energy": "O 86%", "motion": "stretches Ta–O antisymmetrically"}, {"frequency_cm-1": 636, "symmetry": "Au (∥ b)", "relative_intensity": 48, "raman_active": false, "kinetic_energy": "O 95%", "motion": "stretches Ta–O antisymmetrically"}, {"frequency_cm-1": 643, "symmetry": "Bg", "relative_intensity": null, "raman_active": true, "kinetic_energy": "O 95%", "motion": "stretches Ta–O antisymmetrically"}, {"frequency_cm-1": 655, "symmetry": "Ag", "relative_intensity": null, "raman_active": true, "kinetic_energy": "O 93%", "motion": "stretches Ta–O antisymmetrically"}, {"frequency_cm-1": 656, "symmetry": "Bu (⊥ b)", "relative_intensity": 89, "raman_active": false, "kinetic_energy": "O 92%", "motion": "stretches Ta–O antisymmetrically"}, {"frequency_cm-1": 685, "symmetry": "Bg", "relative_intensity": null, "raman_active": true, "kinetic_energy": "O 93%", "motion": "stretches Ta–O antisymmetrically"}, {"frequency_cm-1": 799, "symmetry": "Au (∥ b)", "relative_intensity": 9, "raman_active": false, "kinetic_energy": "O 100%", "motion": "stretches Ta–O symmetrically"}, {"frequency_cm-1": 816, "symmetry": "Ag", "relative_intensity": null, "raman_active": true, "kinetic_energy": "O 98%", "motion": "stretches Ta–O"}]}, "structure": {"cell": {"a": 7.175, "b": 11.302, "c": 5.135, "beta": 130.03}, "sites": [["Nd", "4e", 0, 0.1316, 0.25], ["Ta", "4e", 0, 0.5995, 0.25], ["O", "8f", 0.15, 0.294, 0.6602], ["O", "8f", 0.2356, 0.4684, 0.1993]], "relaxed_in": "r²SCAN", "starting_structure": "a measured one from the Crystallography Open Database"}, "ground_state": {"method": "r²SCAN", "program": "our DFT code", "energy_above_hull_meV_per_atom": 0, "magnetic_order_without_4f_moments": "none"}, "notes_on_the_results": {"notes": ["The second strongest line, at 656 cm⁻¹, is 89% as strong as the strongest, so a small error could make them change places.", "The Born charges, as means over directions and each element's atoms, are 4.31 for Nd, 5.44 for Ta and −2.44 for O. A line's dipole needn't follow from the mean Born charges, since their principal values run from 4.49 to 6.60 for Ta and from −4.09 to −1.23 for O."]}, "run_times": {"this_property": ["Our DFT code, r²SCAN DFPT Γ-point phonons, permittivity and Born charges with their ground state (12 atoms, 60 k-points, 96-point k-mesh for the field's response in a reduced basis, 672-point k-mesh for the sum of the electric susceptibility): 4.5 min on 16 vCPUs (AMD EPYC)."]}}